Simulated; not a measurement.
{"formula": "LiBiSe2", "space_group": "R-3m", "property": "Bader charges", "method": {"name": "r²SCAN, with Bader's analysis of the density", "program": "our DFT code", "known_error": "In our tests on over 100 crystals, our DFT code's and VASP's mean charges of an element differed by 0.01 e in the median, and by about 0.3 e at most, in perchlorates, where our DFT code's match a calculation with all the electrons."}, "notes": ["A Bader charge is not an oxidation state: in a salt it's usually smaller, and in an alloy it also counts how the atoms share the space.", "Our own script averages the atoms' charges, and gives any maximum of the density on a bond between two like atoms of a non-metal or metalloid to those atoms.", "The values leave out spin–orbit coupling.", "The remaining notes are on the crystal's structure and ground state.", "Without spin–orbit coupling, the gap in r²SCAN of a compound of Pb, Bi or Po can be far wider than the real one, as it is in PbTe and Bi₂Te₃.", "With spin–orbit coupling a gap in r²SCAN is usually too narrow, so it needn't be nearer the real one than the gap without."], "caution": "The crystal's structure or ground state is in some doubt; see the notes after the results.", "structure": {"cell": {"a": 4.119, "c": 19.864}, "sites": [["Li", "3a", 0, 0, 0], ["Bi", "3b", 0, 0, 0.5], ["Se", "6c", 0, 0, 0.2542]], "relaxed_in": "r²SCAN", "starting_structure": "a calculated one from the Alexandria database"}, "values": {"mean_charges_e": {"Li": 0.91, "Bi": 1.18, "Se": -1.04}, "mean_basin_volumes_Å3": {"Li": 4.2, "Bi": 23.2, "Se": 35.0}}, "ground_state": {"method": "r²SCAN", "program": "our DFT code", "energy_above_hull_meV_per_atom": 0, "magnetic_order": "none"}, "notes_on_the_results": {"notes": ["The remaining notes are on the crystal's structure and ground state.", "Learned potentials relaxed some other structures of this formula and put them higher, and DFT didn't calculate them, so one may still be lower."]}, "run_times": {"this_property": ["Our DFT code, r²SCAN single point with Bader charges (4 atoms, 500 k-points): 8 s on 4 vCPUs (Intel Xeon)."]}}